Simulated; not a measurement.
{"fragment": "MoOCp", "formula": "MoC5H5O", "abbreviations": {"Cp": "cyclopentadienyl, C5H5"}, "face": "Mo(110)", "about": "Part of a network of reactions for the thermal atomic layer deposition of Mo on itself. The slab was cut from the crystal at rev-vdW-DF2's lattice (a = 3.149 Å), and is 6.7 Å thick, with its lowest 50% of atoms held. In rev-vdW-DF2's tests of this slab with Cl, CO and an adatom, a finer k-mesh than the energies' moved an energy of adsorption by up to 0.03 eV (1.5%), a wider cell (where the site was the same) by 0.02 eV (0.8%), and more held layers by 0.02 eV (0.9%), where the percentages are of those energies' mean size. ", "method": "Plane-wave PAW DFT. rev-vdW-DF2 made the structures and vibrations, from starts that learned potentials proposed, and r²SCAN+rVV10, optB88-vdW and RPBE are single points on those structures. optB88-vdW is close kin to rev-vdW-DF2, so their agreement shows little, and RPBE has no dispersion, so it binds large fragments too weakly. A star marks what is adsorbed. Each fragment is alone in its cell on a clean face, where a film that grows is crowded and rough. Energies are electronic, with no zero-point energy unless they say so. The slab is Mo64, with its lowest 32 atoms held, in a cell of 1.12 nm² by 25 Å, with a dipole correction. Its k-mesh is 2×2 shifted for structures and 3×3 for energies, which are extrapolated from a Gaussian smearing of 0.2 eV. Each energy had a search for lower electronic states. rev-vdW-DF2's also tested for a magnet, and the other methods have spin only where it found one. Free molecules and solids were relaxed in rev-vdW-DF2 too, in cells and meshes of their own, and each method has one cutoff for them and the slab. Atoms count as bonded within 1.22 times the sum of their covalent radii plus 0.1 Å, and hollows of different stacking aren't told apart. Wavenumbers are with the slab held still, so by the reduced mass the stretch of a bond to one of its atoms is too low, by up to about half where that atom is much the lighter.", "search": "The learned potential PET-MAD relaxed 112 starts, which were made by docking it at random sites. It then tried 96 changes to the lowest. Another learned potential relaxed 144 more starts. DFT relaxed 6 of the proposed structures.", "known_errors": ["Against 9 binding energies of H, O and small molecules on Ru, Rh and Ir, derived from measurements, the mean absolute error was 0.33 eV (29% of the mean size) in rev-vdW-DF2, 0.49 (43%) in r²SCAN+rVV10, 0.33 (29%) in optB88-vdW and 0.29 (25%) in RPBE. In rev-vdW-DF2, all of them were too strong. RPBE's error is mostly that of NH₃ and two alkanes, which it binds too weakly or not at all. In rev-vdW-DF2, 7 differences between them of over 0.2 eV (0.61 on average) were 25% off, and 100% had the right sign. So rev-vdW-DF2 missed our pass mark (0.2 eV and 25%, with differences under 50% off and 85% right in sign). Trends between faces are barely tested. No measured case had a halogen, a precursor or a large ligand, or was on Mo or a compound.", "In all 26 whole reactions that were checked against tabulated enthalpies (of metal halides, carbonyls and RuO₄), all four methods put the way from the gaseous precursor to the film too far uphill, by a mean 1.6 to 1.9 eV a molecule (47% to 57% of the mean size). Their spread doesn't show this error, and how it's shared among the steps is unknown.", "A random 75 early fragments were searched again, about three times as hard and from another seed. In rev-vdW-DF2 that found a state over 0.1 eV lower (3% of a mean formation energy) in 6 of them, by at most 0.8 eV. The larger ones among them had had about 50 to 65 starts on PET-MAD, where later ones have 112."], "first_starts_that_became_something_else_on_PET-MAD": {"Mo(cyclo[CHCHCHCHCHO])*": 2}, "formation_energy_eV": {"reaction": "Mo(solid) + 5 CH4(g) + H2O(g) → MoO(Cp)* + 8.5 H2(g)", "rev-vdW-DF2": 2.94, "r²SCAN+rVV10": 3.42, "optB88-vdW": 2.87, "RPBE": 5.09, "range": "2.22 eV, 62% of their mean size (0.55 eV without RPBE)", "signs": "agree"}, "in_rev-vdW-DF2": {"bonded": "Mo to 4 Mo; C to 1 Mo (×2); C to 3 Mo; H to 1 Mo; O to 3 Mo", "bonds_to_the_slab_Å": {"Mo1–Mo(s)": [2.42, 2.52, 2.81, 2.96], "C4–Mo(s)": [2.38], "C6–Mo(s)": [2.37, 2.46, 2.57], "H7–Mo(s)": [2.12], "C8–Mo(s)": [2.29], "O12–Mo(s)": [2.1, 2.12, 2.27]}, "own_bonds_Å": {"Mo1–C2": 2.18, "Mo1–C4": 2.4, "C2–C4": 1.48, "C4–C6": 1.51, "C6–C8": 1.48, "C2–C10": 1.42, "C8–C10": 1.41, "Mo1–O12": 2.07}, "bader_charge_e": -1.49, "bader_charges_e": {"Mo1": 0.56, "C2": -0.24, "C4": -0.28, "C6": -0.36, "C8": -0.21, "C10": -0.03, "O12": -1.14}, "work_function_eV": {"clean": 4.84, "with_it": 3.96}, "d_band_centre_of_the_bonded_atoms_when_clean_eV": -0.21, "largest_move_of_a_slab_atom_Å": 0.18, "wavenumbers_cm-1": "100 111 137 147 183 215 232 273 333 368 380 469 523 565 576 675 742 792 813 845 875 893 966 1022 1027 1042 1111 1203 1262 1337 1381 2578 2996 3037 3051 3112", "poses_and_their_eV_above_it_on_the_structures_mesh": [["Mo to 4 Mo; C to 1 Mo (×2); C to 3 Mo; H to 1 Mo; O to 3 Mo", 0.0], ["Mo to 4 Mo; C to 1 Mo (×2); C to 2 Mo (×2); C to 3 Mo; O to 3 Mo", 0.05], ["Mo to 4 Mo; C to 1 Mo (×2); C to 3 Mo; C to 2 Mo; O to 3 Mo", 0.09], ["Mo to 4 Mo; O to 3 Mo", 0.14], ["Mo to 4 Mo; C to 1 Mo (×2); C to 2 Mo (×2); O to 3 Mo", 0.17]], "structure_Å": "Mo1 0.00 0.00 1.89; C2 0.41 -1.57 3.34; H3 0.32 -0.97 4.26; C4 1.63 -1.65 2.52; H5 2.57 -1.22 2.89; C6 1.64 -3.04 1.91; H7 2.59 -3.62 2.12; C8 0.39 -3.69 2.38; H9 0.29 -4.77 2.53; C10 -0.34 -2.77 3.15; H11 -1.28 -3.00 3.65; O12 -0.38 1.98 1.40; Mo(s) 1.81 -1.30 0.18; Mo(s) 1.03 1.28 -0.02; Mo(s) -0.97 -1.24 0.06; Mo(s) -1.91 1.38 0.09; Mo(s) 2.78 -3.91 0.03; Mo(s) -0.05 -3.80 0.13; Mo(s) -0.06 3.81 0.10"}, "run_times": ["a search for a fragment's poses with the learned potential PET-MAD (76 atoms): 508 s on 16 vCPUs (AMD EPYC).", "relaxations with a learned potential, and not DFT (76 atoms): 16 s on one shared H100.", "rev-vdW-DF2 relaxation of a slab, 7 runs (64 to 76 atoms): 29 to 420 s each on 16 vCPUs (AMD EPYC).", "rev-vdW-DF2 single point on a slab, with a search for lower electronic states, 4 runs (64 to 76 atoms): 20 to 527 s each on 16 vCPUs (AMD EPYC).", "r²SCAN+rVV10 single point on a slab, with a search for lower electronic states, 2 runs (64 to 76 atoms): 166 to 172 s each on 16 vCPUs (AMD EPYC).", "optB88-vdW single point on a slab, with a search for lower electronic states, 2 runs (64 to 76 atoms): 41 to 65 s each on 16 vCPUs (AMD EPYC).", "RPBE single point on a slab, with a search for lower electronic states, 2 runs (64 to 76 atoms): 45 to 80 s each on 16 vCPUs (AMD EPYC).", "rev-vdW-DF2 force constants of an adsorbate by finite differences in the DFT code, 2 runs (76 atoms): 676 to 683 s each on 16 vCPUs (AMD EPYC)."]}